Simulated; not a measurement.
{"formula": "Ti2Ga", "space_group": "P6_3/mmc", "property": "electron–phonon coupling and superconductivity", "method": {"name": "An attempt at harmonic phonons and their coupling to the electrons by linear response in r²SCAN, without spin–orbit coupling, and then at the isotropic Eliashberg equations, with an assumed μ* of 0.13, the conventional value (arXiv:cond-mat/9604124), which we take at the phonons' root mean square energy", "program": "dft", "known_error": "In our tests on 39 superconductors it gave 0.3 to 5.5 times the measured transition temperature, and typically 1.3 times, on 20 its λ was typically 1.5 times the value inferred from experiment, and a few metals that hardly superconduct, or don't, got transitions of up to 12 K."}, "notes": ["Spin fluctuations are left out, and if they are strong here they would lower the transition, or remove it.", "The remaining notes are on the crystal's structure and ground state.", "r²SCAN can give a metal moments that are too large, or that the real one lacks, and can choose the wrong order."], "caution": "Some of these results are doubtful; see the notes after them.", "structure": {"cell": {"a": 4.519, "c": 5.467}, "sites": [["Ti", "2a", 0, 0, 0], ["Ti", "2c", "1/3", "2/3", 0.25], ["Ga", "2d", "1/3", "2/3", 0.75]], "relaxed_in": "r²SCAN", "starting_structure": "a measured one from the Crystallography Open Database"}, "values": {"electron_phonon_coupling_lambda": null, "superconducting_temperature_K": null}, "ground_state": {"method": "r²SCAN", "program": "dft", "energy_above_hull_meV_per_atom": 0, "magnetic_order": "ferromagnetic"}, "notes_on_the_results": {"notes": ["No value is given. The ground state has moments, which a run in PBEsol didn't keep, and this calculation is of the crystal without them.", "The run's numbers follow all the same. They may be far off.", "The DFT code relaxed the crystal again in r²SCAN, where its volume is 1.0% smaller. Linear response gave its harmonic phonons and their coupling to the electrons, on a mesh that stands for a supercell 14 Å wide. The electrons' smearing of 0.4 eV, with which the phonons were calculated, can hide a weak charge-density wave. For the sums over the Fermi surface, the phonons and their coupling were interpolated onto a much denser mesh.", "Coupling: λ = 0.67, with 1.14 states per eV per atom at r²SCAN's Fermi level. The density of states is averaged over much less than 0.1 eV, and a mean over that range differs from it. The phonons that couple have a logarithmic mean of 20.2 meV and a root mean square of 22.2 meV, so λ⟨ω²⟩ = 329 meV². That product goes inversely as the mass of the atoms that move, so it weighs light atoms most, and compares the strength of scattering only between crystals of like masses. The highest phonon is 37.8 meV.", "Phonons under 20.8 meV give half of λ. By wavevector, the 42% of the zone that couples most strongly gives half. The three lowest of the 18 branches give 21%. By the atoms that move, Ti gives 0.45 and Ga gives 0.22.", "Transition: the isotropic Eliashberg equations give 5.1 K with an assumed repulsion of μ* = 0.13 at the phonons' root mean square energy, 7.0 K with 0.10 and 3.4 K with 0.16. McMillan's formula gives 5.4 K, and Allen and Dynes's 5.5 K.", "The anisotropic equations, which let the gap vary over the Fermi surface as it can in a clean crystal, and follow the density of states away from the Fermi level, give 5.3 K. At a quarter of that temperature, the middle 90% of the states at the Fermi level have gaps of 0.57 to 0.95 meV, a spread of 49% of their mean.", "The coupling makes the electrons 1 + λ = 1.67 times as heavy, and with that their heat capacity over the temperature is γ = 13.42 mJ/(mol K²) per formula unit. The bands alone give a plasma energy of E = 3.6 eV and a Fermi speed of v = 0.26 × 10⁶ m/s, in the mean over directions. Without defects, the London penetration depth is then ħc√(1 + λ)/E = 71 nm. Mitrović's fit gives a superconducting gap of Δ = 0.783 meV for the isotropic transition, and so a coherence length of ħv/(πΔ(1 + λ)) = 42.2 nm.", "With an eighth of the points on the mesh for the Fermi surface, λ comes out 13% higher, and the transition 2.2 K higher. That is usually mostly the coarser mesh's own error, and no error bar. The density of states on the mesh for the Fermi surface is 3% above the converged one, so λ is probably about as much too high. The figure that is given for the states at the Fermi level is the converged one, and not the mesh's. The phonons' own mesh wasn't refined. The phonons were calculated directly at none of the wavevectors that would double the primitive cell, so an instability there could be missed.", "The remaining notes are on the crystal's structure and ground state.", "In its magnetic order, a distortion shifts atoms by up to 0.06 Å, which is averaged out in the structure that is given."]}, "run_times": {"this_property": ["r²SCAN single point, 2 runs (6 atoms): 5 s (5×5×5 k-mesh) and 11 s (1,089 k-points) on 4 vCPUs (AMD EPYC).", "r²SCAN relaxation (6 atoms, 448 k-points, 5 steps): 13 s on 4 vCPUs (AMD EPYC).", "r²SCAN DFPT electron–phonon coupling with its ground state, Boltzmann resistivity and Eliashberg equations (6 atoms, 6×6×6 k-mesh, 3×3×3 q-mesh, 18×18×18 fine k- and q-mesh): 39 min on 16 vCPUs (AMD EPYC).", "Together these used 10 vCPU-hours."]}}